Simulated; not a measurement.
{"formula": "In2TeS4", "space_group": "I4/m", "property": "surface energy and band edges", "of": {"face": "(1 1 0)", "termination": "half a plane of Te, with S at 0.74 Å beneath it as cut"}, "method": {"name": "r²SCAN+rVV10 on a slab, with HSE06 for the band edges that are marked so", "program": "dft", "known_error": "In our tests on ten faces, ionisation energies were on average 0.4 eV off in HSE06 and 0.8 in r²SCAN, and up to 1.1 and 1.7 too low (MgO), and seven faces' affinities 0.3 and 0.4 eV off on average, and up to 0.9 and 1.2; the surface energy is untested."}, "notes": ["The cut leaves half of one plane on each side, and a face that ends in a whole plane can have very different values.", "The cut breaks 5.8 Te–S (2.70 Å) bonds per nm², for the two new faces together.", "The slab is bare and stoichiometric. A learned potential (PET-OMat) chose its cut and starting positions, from which r²SCAN+rVV10 relaxed it, with its middle held. A reconstruction may have been missed.", "The values leave out spin–orbit coupling.", "The remaining notes are on the crystal's structure and ground state.", "The gap in r²SCAN+rVV10 is typically 20 to 30% too narrow, by our tests."], "structure": {"cell": {"a": 7.276, "c": 6.757}, "sites": [["In", "4d", 0, 0.5, 0.25], ["Te", "2a", 0, 0, 0], ["S", "8h", 0.1811, 0.3242, 0]], "relaxed_in": "r²SCAN+rVV10", "starting_structure": "a calculated one from the Alexandria database", "slab": {"atoms": 56, "thickness_A": 20.6, "surface_cell": {"a": 6.76, "b": 10.29, "gamma": 90.0}}}, "values": {"surface_energy_J_per_m2": 0.39, "ionisation_energy_eV": 5.71, "electron_affinity_eV": 3.87, "ionisation_energy_hse06_eV": 6.07, "electron_affinity_hse06_eV": 3.68, "gap_at_face_eV": 1.85, "tensile_surface_stress_averaged_over_directions_N_per_m": 0.0, "outer_atoms_move_out_from_slab_middle_A": {"Te": -0.33}}, "ground_state": {"method": "r²SCAN+rVV10", "program": "dft", "energy_above_hull_meV_per_atom": 48, "magnetic_order": "none"}, "run_times": {"this_property": ["The learned potential PET-OMat, first guess at the structure, which DFT may not use (7 atoms): 12 s on 4 vCPUs (AMD EPYC).", "The learned potential PET-OMat, screening and relaxations of candidate slabs, 3 runs (at most 128 atoms): from 47 s (1 face) to 3.9 min (13 faces) on 16 vCPUs, summing to 5.6 min.", "r²SCAN+rVV10 relaxation in a fixed cell, 6 runs (cell with vacuum): from 15 s (21 atoms, 9 k-points, 7 steps) to 53 s (42 atoms, 6 k-points, 6 steps) on 16 vCPUs (AMD EPYC), summing to 3.6 min.", "r²SCAN+rVV10 single point, 7 runs (cell with vacuum): from 11 s (28 atoms, 9 k-points) to 22 s (35 atoms, 16 k-points) on 16 vCPUs (AMD EPYC), summing to 1.9 min.", "r²SCAN+rVV10 single point, 5 runs: from 6 s (7 atoms, 63 k-points) to 14 s (28 atoms, 4 k-points, cell with vacuum) on 4 vCPUs (AMD EPYC), summing to 41 s.", "r²SCAN+rVV10 single point with band energies, 3 runs (cell with vacuum): from 32 s (42 atoms, 9 k-points, bands at 16 k-points) to 47 s (56 atoms, 6 k-points, bands at 14 k-points) on 16 vCPUs (AMD EPYC), summing to 1.9 min.", "r²SCAN+rVV10 single point with band energies, 2 runs (7 atoms, bands at 1 k-point): 4 s (4×4×4 k-mesh) and 4 s (45 k-points) on 4 vCPUs (AMD EPYC).", "HSE06 single point with band energies (7 atoms, 4×4×4 k-mesh, bands at 6 k-points): 15 s on 16 vCPUs (AMD EPYC).", "HSE06 single point, 3 runs (4 k-points, cell with vacuum): from 4.1 min (21 atoms) to 21 min (42 atoms) on 16 vCPUs (AMD EPYC), summing to 29 min.", "Together these used 11 vCPU-hours.", "These runs were for 3 cuts of its faces together."]}}